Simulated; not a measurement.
{"formula": "Ba2BiAlS5", "space_group": "Cmc2_1", "property": "large polarons", "method": {"name": "r²SCAN+rVV10, by Fröhlich's model and Feynman's solution of it, from the band masses, the Born charges and the vibrations at Γ, with the response to a field in r²SCAN", "program": "dft", "known_error": "In our tests on six simple semiconductors and halides, the electrons' coupling lay within 20% of the value that follows from measurements in five (listed by Devreese, arXiv:cond-mat/0004497) and was half of it in CuCl (whose measured phonon we took from memory), and holes, edges of d or f bands and compounds of Pb, Bi or Po weren't tested."}, "notes": ["Spin–orbit coupling is left out. Where an edge is made of the levels of Bi, other than s levels, it can change that carrier's mass severalfold, and the other values change with the mass.", "Masses are in electron masses, at the polar phonons' energy from each band edge, and α is the Fröhlich coupling. The model leaves out short-range forces, which can trap a carrier whatever its α.", "Here k is in the reciprocal vectors of the cell that is given.", "The remaining notes are on the crystal's structure and ground state.", "Without spin–orbit coupling, the gap in r²SCAN+rVV10 of a compound of Pb, Bi or Po can be far wider than the real one, as it is in PbTe and Bi₂Te₃.", "With spin–orbit coupling a gap in r²SCAN+rVV10 is usually too narrow, so it needn't be nearer the real one than the gap without."], "caution": "The crystal's structure or ground state is in some doubt; see the notes after the results.", "structure": {"cell": {"a": 4.065, "b": 17.929, "c": 13.096}, "sites": [["Ba", "4a", 0, 0.1133, 0], ["Ba", "4a", 0, 0.1317, 0.3543], ["Bi", "4a", 0, 0.2027, 0.651], ["Al", "4a", 0, 0.4491, 0.2654], ["S", "4a", 0, 0.0264, 0.6791], ["S", "4a", 0, 0.2903, 0.0091], ["S", "4a", 0, 0.3255, 0.3072], ["S", "4a", 0, 0.346, 0.6748], ["S", "4a", 0, 0.4928, 0.9143]], "relaxed_in": "r²SCAN+rVV10", "starting_structure": "a calculated one from the Alexandria database"}, "values": {"electron_frohlich_coupling": 2.6, "electron_polaron_binding_meV": 74, "electron_polaron_mass_m_e": 1.4, "hole_frohlich_coupling": 3.14, "hole_polaron_binding_meV": 91, "hole_polaron_mass_m_e": 2.7, "mean_longitudinal_polar_phonon_meV": 28}, "ground_state": {"method": "r²SCAN+rVV10", "program": "dft", "energy_above_hull_meV_per_atom": 33, "magnetic_order": "none"}, "notes_on_the_results": {"notes": ["ε∞ is 5.80 and ε₀ is 18.8, and 1/ε∞ − 1/ε₀, as a mean over directions, is 0.117. The longitudinal polar modes that screen most lie between 14 and 51 meV. One mean stands for them only roughly.", "Electrons, at a point near k = (0, 0.67, 0): the conductivity mass is 0.66, and α uses ⟨√m⟩² = 0.94. Summed over the polar modes, α is 2.60, and with a mean phonon of 27 meV the length √(ħ/2mω) is 12.1 Å. The polaron is bound by 74.0 meV, and its mass is 1.4. With the band's anisotropy, the coupling adds to the polaron's mass, to first order, as α = 3.81 would in a round band. By direction and band, the masses run from about 0.26 to 4.3 or more, so one mass stands for them only roughly.", "Holes, at a point near k = (0.21, 1, 0): the conductivity mass is 1.3, and α uses ⟨√m⟩² = 1.4. Summed over the polar modes, α is 3.14, and with a mean phonon of 28 meV the length √(ħ/2mω) is 10.0 Å. The polaron is bound by 91.0 meV, and its mass is 2.7.", "Each band within 0.12 eV of an edge is calculated out to 0.4 Å⁻¹ from it, and interpolated smoothly between the calculated directions. The conductivity mass is from the carriers' mean squared speed in those bands, by Boltzmann's weights. Their kT is set to two fifths of the phonons' energy, so that a parabolic band's current would be carried at that energy.", "For the coupling and the range of masses, a band is taken as a parabola in each direction, which understates α and the polaron's mass where it flattens further out. Where it doesn't reach the phonons' energy, the parabola is fitted where it comes nearest to that, and is rough. In the coupling, a split-off band counts by its Boltzmann factor at 300 K, or is left out if it's over 0.04 eV away and flat in some direction. A polaron's mass is the conductivity mass times the factor that Feynman's whole solution gives for the ellipsoid that best fits its band.", "The remaining notes are on the crystal's structure and ground state.", "The crystal lies 33 meV per atom above another structure of this formula, one built by analogy with a form of Ba₂BiGaS₅, in space group Pnma."]}, "run_times": {"this_property": ["r²SCAN+rVV10 finite-difference Γ-point phonons with their ground state (18 atoms, 40 k-points): 4.3 min on 16 vCPUs (Intel Xeon).", "r²SCAN DFPT permittivity and Born charges with their ground state (18 atoms, 40 k-points, further k-points of its own for the field's response): 52 s on 16 vCPUs (Intel Xeon).", "r²SCAN+rVV10 single point with band energies, 2 runs (18 atoms, 20 k-points): 24 s (bands at 99 k-points) and 33 s (bands at 98 k-points) on 16 vCPUs (Intel Xeon).", "r²SCAN+rVV10 single point with band energies (18 atoms, 20 k-points, bands at 1 k-point): 7 s on 4 vCPUs (AMD EPYC).", "r²SCAN+rVV10 single point with band energies (18 atoms, 20 k-points, bands at 169 k-points): 1.9 min on 4 vCPUs (Intel Xeon).", "Together these used 1.8 vCPU-hours."]}}